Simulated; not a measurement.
{"formula": "C20H14CdO10", "space_group": "P-1", "property": "orbital make-up of the electronic states", "method": {"name": "r²SCAN+rVV10, with Löwdin's projections of the states", "program": "our DFT code", "known_error": "In our tests on 61 crystals, our DFT code and VASP agreed within 0.05 eV on a centre and 1 point on a share nine times in ten, but another choice of orbitals often changes a share by 10 to 60% of itself, and typically moves a centre by 0.1 eV, or by 0.3 for an early metal's d and 0.7 for a metal's p."}, "notes": ["Our DFT code projects the states on free atoms' orbitals, made orthogonal by Löwdin's method, and our own script averages over energy, so counts and shares are approximate.", "A shell's centre is the mean energy of the middle 80% of its filled states, over all its element's atoms, and its marks are the means around their 10% and 90% points. Its count includes its share of the bonds, so a formally empty shell has one too.", "What a shell has below the lowest energy that is counted, as in the 2s bands of N, O and F, is left out, so its count can be short.", "In our tests against measurement (in arXiv:1505.05245 and arXiv:2007.11150), r²SCAN put the d states of Zn and Cd 1.6 to 3.2 eV too high.", "Energies are from the valence-band top, and states are counted down to −12 eV, or −17 for Cd 4d. A shell may have gaps between its marks, so its centre is a mean and needn't be a level. Weight in a distant band can pull a mark far out, and the centre too.", "The shares of the highest filled and the lowest empty state are means over any states that are degenerate with them. Those within 0.3 eV can differ, since a flatter band nearby can outweigh that state.", "The rest of the states lies in shells that aren't named, such as most elements' outer s, or in no orbital, as between the atoms. Most metals' empty p shells aren't projected on, so their neighbours' counts and shares take in part of that weight.", "The remaining notes are on the crystal's structure and ground state.", "In a crystal of molecules, the gap in r²SCAN+rVV10 was typically 35 to 45% narrower than by G₀W₀ in our tests."], "values": {"filled_shells": {"Cd 4d": {"electrons_per_atom": 10.0, "centre_eV": -6.0, "lower_mark_eV": -7.3, "upper_mark_eV": -3.9}, "H 1s": {"electrons_per_atom": 0.6, "centre_eV": -5.81, "lower_mark_eV": -9.8, "upper_mark_eV": -2.9}, "C 2p": {"electrons_per_atom": 2.6, "centre_eV": -4.93, "lower_mark_eV": -9.9, "upper_mark_eV": -0.8}, "O 2p": {"electrons_per_atom": 4.7, "centre_eV": -3.68, "lower_mark_eV": -7.8, "upper_mark_eV": -0.7}}, "shares_within_0.3_eV_of_the_valence_band_top_percent": {"C 2p": 55, "O 2p": 42, "Cd 4d": 2, "the rest": 1}, "shares_within_0.3_eV_of_the_conduction_band_bottom_percent": {"C 2p": 81, "O 2p": 16, "the rest": 3}, "shares_of_the_highest_filled_state_percent": {"C 2p": 56, "O 2p": 41, "Cd 4d": 1, "the rest": 1}, "shares_of_the_lowest_empty_state_percent": {"C 2p": 82, "O 2p": 15, "the rest": 3}}, "structure": {"cell": {"a": 6.608, "b": 6.716, "c": 10.401, "alpha": 94.42, "beta": 91.72, "gamma": 111.37}, "sites": [["Cd", "1a", 0, 0, 0], ["H", "2i", 0.0933, 0.6894, 0.4571], ["H", "2i", 0.1245, 0.6702, 0.9178], ["H", "2i", 0.1296, 0.424, 0.0846], ["H", "2i", 0.1578, 0.1961, 0.3718], ["H", "2i", 0.1702, 0.687, 0.6933], ["H", "2i", 0.226, 0.7096, 0.2347], ["H", "2i", 0.4557, 0.2512, 0.2226], ["C", "2i", 0.2308, 0.1986, 0.7514], ["C", "2i", 0.2548, 0.7119, 0.4962], ["C", "2i", 0.2985, 0.7115, 0.6267], ["C", "2i", 0.322, 0.2235, 0.4082], ["C", "2i", 0.3686, 0.2255, 0.5393], ["C", "2i", 0.3879, 0.735, 0.275], ["C", "2i", 0.4216, 0.7423, 0.4105], ["C", "2i", 0.4473, 0.2404, 0.8057], ["C", "2i", 0.4897, 0.2555, 0.3257], ["C", "2i", 0.4979, 0.2542, 0.949], ["O", "2i", 0.0058, 0.3063, 0.1155], ["O", "2i", 0.064, 0.1686, 0.8087], ["O", "2i", 0.2031, 0.1942, 0.6199], ["O", "2i", 0.3141, 0.6212, 0.0096], ["O", "2i", 0.3592, 0.1407, 0.0196]], "relaxed_in": "r²SCAN+rVV10", "starting_structure": "a measured one from the Crystallography Open Database"}, "ground_state": {"method": "r²SCAN+rVV10", "program": "our DFT code", "energy_above_hull_meV_per_atom": 195, "magnetic_order": "none"}, "run_times": {"this_property": ["Our DFT code, r²SCAN+rVV10 single point with density of states (45 atoms, 48 k-points, 486-point k-mesh for the density of states): 1.7 min on 16 vCPUs (AMD EPYC)."]}}